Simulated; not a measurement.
{"formula": "Er3Ni19B10", "space_group": "C2/m", "property": "plasma frequency and Fermi velocity", "method": {"name": "r²SCAN", "program": "Our DFT code and BoltzTraP2 26.3.1", "known_error": "In our tests on 28 metals, its plasma frequencies missed the measured ones by 13% in the median and were mostly too high, most of all in the magnets Fe and FeSn, at 1.7 and 2.6 times the measured."}, "notes": ["BoltzTraP2 interpolated the bands from 4057 irreducible k-points. The sums over the Fermi surface are at 300 K, without spin–orbit coupling. The plasma frequency is Drude's, unscreened. All electrons are taken to have one mean free path λ, which isn't calculated. Correlations that make electrons heavier are left out.", "The remaining notes are on the crystal's structure and ground state.", "Er is calculated as trivalent, with its 4f electrons held in the core, so their moment and levels are left out. Its PAW file is pslibrary's, regenerated with an added f projector that was set by agreement with VASP."], "structure": {"cell": {"a": 13.041, "b": 8.623, "c": 5.709, "beta": 91.44}, "sites": [["Er", "2a", 0, 0, 0], ["Er", "4i", 0.374, 0, 0.6139], ["Ni", "2c", 0, 0, 0.5], ["Ni", "4i", 0.1621, 0, 0.7041], ["Ni", "4i", 0.1828, 0, 0.2704], ["Ni", "4i", 0.3779, 0, 0.127], ["Ni", "8j", 0.0299, 0.2589, 0.6989], ["Ni", "8j", 0.1274, 0.2496, 0.074], ["Ni", "8j", 0.2185, 0.264, 0.6979], ["B", "4g", 0, 0.3838, 0], ["B", "8j", 0.1178, 0.1829, 0.4299], ["B", "8j", 0.246, 0.1045, 0.9743]], "relaxed_in": "r²SCAN", "starting_structure": "a calculated one from the Materials Project"}, "values": {"plasma_frequency_eV": 2.06, "rms_fermi_velocity_1e5_m_per_s": 1.79, "resistivity_times_mean_free_path_1e-16_ohm_m2": 22.4, "lowest_plasma_frequency_eV": 1.9, "highest_plasma_frequency_eV": 2.17, "resistivity_times_mean_free_path_along_best_axis_1e-16_ohm_m2": 20.4, "resistivity_times_mean_free_path_along_worst_axis_1e-16_ohm_m2": 25.9}, "ground_state": {"method": "r²SCAN", "program": "our DFT code", "energy_above_hull_meV_per_atom": 0, "magnetic_order_without_4f_moments": "none"}, "notes_on_the_results": {"notes": ["The plasma frequency is 2.17 eV at 7° from [101], 2.12 along b and 1.90 at 29° from c, with a root mean square of 2.06. On their own k-mesh, these sums have 0.51 states per eV and atom at the Fermi level.", "The resistivity times λ is 20.4 × 10⁻¹⁶ Ω m² at 8° from [101], 21.5 along b and 25.9 at 30° from c, with a harmonic mean of 22.4."]}, "run_times": {"this_property": ["Our DFT code, r²SCAN single point with band energies, 22 runs (32 atoms, 160 k-points): from 47 s (bands at 76 k-points) to 2.4 min (bands at 406 k-points) on 16 vCPUs, summing to 35 min.", "BoltzTraP2, band interpolation and Boltzmann transport, 4 runs (32 atoms): from 4 s (11 bands, 76 irreducible k-points) to 13 s (12 bands, 1,376 irreducible k-points) on 4 vCPUs (AMD EPYC), summing to 26 s.", "BoltzTraP2, band interpolation and Boltzmann transport (32 atoms, 12 bands, 4,057 irreducible k-points): 56 s on 32 vCPUs (AMD EPYC).", "Together these used 9.9 vCPU-hours."]}}